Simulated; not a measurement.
{"formula": "LaSmCr2O8", "space_group": "I-4m2", "property": "effective masses", "method": {"name": "r²SCAN+U without spin–orbit coupling or phonons, as the bare bands' conductivity masses, averaged over each edge's carriers at 300 K", "program": "Our DFT code and BoltzTraP2 26.3.1"}, "notes": ["A carrier's mass is the harmonic mean over directions.", "The distance to the next band is the least at one k-point, among the states within 0.1 eV of the edge.", "A density-of-states mass is that of one band with both spins which would hold as many carriers.", "Real 4f levels, which are left out, can lie within the gap, and then take the place of a band edge.", "The moments are held in their order, which a real crystal may have lost at 300 K. Another order, even of nearly the same energy, can halve or double a heavy mass.", "These masses can depend strongly on the U, and with the same U two codes differed by a quarter in one of our tests. Real carriers in such a crystal may hop as small polarons, which are left out.", "Coordinates of k are in the reciprocal axes of the conventional cell.", "The remaining notes are on the crystal's structure and ground state.", "Sm is calculated as trivalent, with its 4f electrons held in the core, so their moment and levels are left out. Its PAW file is pslibrary's, regenerated with an added f projector that was set by agreement with VASP.", "r²SCAN+U can choose the wrong magnetic order, or give one to a crystal that really has none."], "caution": "Some of these results are doubtful; see the notes after them.", "values": {"electron_mass_mₑ": 4.1, "electron_masses_by_direction_mₑ": {"in the ab plane": 36, "along c": 1.5}, "electron_density_of_states_mass_mₑ": 6.2, "effective_density_of_conduction_states_at_300_K_per_cm3": 3.9e+20, "conduction_bottom_at": "zone-boundary point k = (1, 0, 0)", "distance_to_the_next_conduction_band_of_its_spin_eV": 0.78, "distance_to_the_conduction_bottom_of_the_other_spin_eV": 0.04, "hole_mass_mₑ": 4.2, "hole_masses_by_direction_mₑ": {"in the ab plane": 4.2, "along c": 4.2}, "hole_density_of_states_mass_mₑ": 2.5, "effective_density_of_valence_states_at_300_K_per_cm3": 9.9e+19, "valence_top_at": "zone-boundary point k = (1, 0, 0)", "distance_to_the_next_valence_band_of_its_spin_eV": 2.27, "distance_to_the_valence_top_of_the_other_spin_eV": 0.07}, "structure": {"cell": {"a": 7.335, "c": 6.425}, "sites": [["La", "2a", 0, 0, 0], ["Sm", "2c", 0, 0.5, 0.25], ["Cr", "2b", 0, 0, 0.5], ["Cr", "2d", 0, 0.5, 0.75], ["O", "8i", 0.1792, 0, 0.6676], ["O", "8i", 0.3259, 0, 0.0762]], "relaxed_in": "r²SCAN+U (U = 1 eV on Cr)", "starting_structure": "a calculated one from the Alexandria database"}, "ground_state": {"method": "r²SCAN+U", "program": "our DFT code", "energy_above_hull_meV_per_atom": 10, "magnetic_order_without_4f_moments": "ferrimagnetic"}, "notes_on_the_results": {"notes": ["The gap of these bands, 0.42 eV, is well under HSE06's, 2.17, but HSE06 can overstate the gaps of such compounds, so either may be the nearer.", "The real crystal may be a metal, without these band edges.", "The remaining notes are on the crystal's structure and ground state.", "Its opposed Cr moments are equal, as in an antiferromagnet, and it counts as ferrimagnetic only because no symmetry relates their sites.", "In our tests on oxides of tetravalent or pentavalent Cr, so narrow a gap in r²SCAN with a U was typically a quarter of HSE06's. So it may be several times too narrow, though the only one that we could set against measurement was too wide."], "on_the_method": {"known_error": "We have no test on magnets or on bands as narrow as its electrons' and holes', whose masses depend strongly on the functional and the U, and whose real carriers often hop as small polarons."}}, "run_times": {"this_property": ["Our DFT code, r²SCAN+U single point with band energies, 4 runs (12 atoms, 6×6×6 k-mesh, spin-polarised): from 11 s (bands at 40 k-points) to 30 s (bands at 198 k-points) on 16 vCPUs (AMD EPYC), summing to 97 s.", "BoltzTraP2, band interpolation and Boltzmann transport (12 atoms, 4 bands, 206 irreducible k-points): 5 s on 4 vCPUs (AMD EPYC).", "Together these used 26 vCPU-minutes."]}}